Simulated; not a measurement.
{"formula": "Sc3SiSe2", "space_group": "C2/c", "property": "phonon spectrum", "method": {"name": "harmonic phonons by finite displacements in r²SCAN", "program": "The DFT code for the forces and phonopy 4.13 for the interpolation, with our own scripts for the force constants and sums", "known_error": "In our tests on crystals that r²SCAN makes metals without moments, the entropy at 298 K was typically 2% from the measured one and at worst 13% too low (13 crystals), the highest optical frequency at Γ, without any longitudinal shift, typically 4% and at worst 14% (14), and the zone's boundary wasn't tested."}, "notes": ["The force constants are from frozen waves at 6 distinct wavevectors, on a superlattice that is at least 13 Å across.", "The electrons are smeared by 0.15 eV, which weakens any anomaly that comes from the Fermi surface.", "The sums over the modes are given whether or not the crystal survives to each temperature, and leave out anharmonicity, thermal expansion and the electrons' part.", "The k-points can move a metal's low modes far: in our tests a denser mesh raised one by half in one metal, and made a large imaginary one real in another.", "An instability that the Fermi surface causes between the calculated wavevectors could be missed, as could a weak one to a uniform strain.", "The Debye temperature is that of a Debye spectrum with the same mean frequency, and can lie far from the usual one, which rests on the sound waves.", "The dispersion's lines are in the reciprocal axes of the conventional cell, and run from Γ up to the wave that doubles the primitive cell. A point with * is interpolated, which is least sure for the lowest branches, and can make a real mode imaginary.", "Wavevectors q are in the reciprocal axes of the conventional cell. After ≡ comes the shortest equivalent one."], "structure": {"cell": {"a": 6.743, "b": 11.587, "c": 6.688, "beta": 109.72}, "sites": [["Sc", "4c", 0.25, 0.25, 0], ["Sc", "8f", 0.2329, 0.0778, 0.4995], ["Si", "4e", 0, 0.9133, 0.25], ["Se", "4e", 0, 0.2538, 0.25], ["Se", "4e", 0, 0.5826, 0.25]], "relaxed_in": "r²SCAN", "starting_structure": "a calculated one from the Alexandria database"}, "values": {"has_imaginary_modes": false, "highest_frequency_cm-1": 351, "optical_frequencies_at_gamma_cm-1": [115, 120, 128, 134, 136, 140, 155, 156, 160, 167, 170, 173, 174, 184, 188, 190, 196, 198, 204, 209, 213, 226, 228, 229, 232, 235, 254, 320, 326, 336, 338, 347, 351], "frequencies_at_zone_boundary_cm-1": {"q = (1, 0, 0) ≡ (0, 1, 0)": [79, 83, 106, 106, 113, 115, 124, 132, 133, 138, 143, 152, 156, 161, 171, 172, 172, 186, 186, 198, 203, 207, 208, 213, 223, 226, 226, 230, 232, 254, 325, 328, 329, 331, 349, 349], "q = (1/2, 1/2, 0)": [86, 89, 105, 109, 112, 122, 131, 133, 141, 145, 146, 149, 154, 155, 159, 162, 168, 182, 199, 203, 208, 209, 214, 215, 219, 220, 221, 225, 232, 232, 322, 324, 328, 335, 348, 349], "q = (0, 0, 1/2)": [96, 96, 99, 99, 119, 119, 128, 128, 135, 135, 140, 140, 152, 152, 170, 170, 191, 191, 195, 195, 203, 203, 219, 219, 221, 221, 227, 227, 232, 232, 325, 325, 332, 332, 348, 348], "q = (1, 0, 1/2) ≡ (0, 1, 1/2)": [97, 97, 107, 107, 120, 120, 124, 124, 131, 131, 146, 146, 152, 152, 174, 174, 195, 195, 199, 199, 200, 200, 213, 213, 219, 219, 220, 220, 233, 233, 325, 325, 332, 332, 348, 348], "q = (1/2, 1/2, 1/2)": [97, 98, 102, 104, 106, 107, 110, 112, 129, 149, 150, 158, 162, 167, 168, 168, 180, 186, 188, 196, 196, 207, 208, 214, 222, 225, 227, 227, 231, 254, 323, 325, 331, 335, 346, 347]}, "dispersion_cm-1": {"(ζ, 0, 0)": {"ζ = 0": [0, 0, 0, 115, 120, 128, 134, 136, 140, 155, 156, 160, 167, 170, 173, 174, 184, 188, 190, 197, 199, 204, 209, 213, 226, 228, 229, 232, 235, 254, 320, 326, 336, 338, 347, 351], "ζ = 1/2*": [95, 97, 103, 103, 120, 121, 124, 126, 133, 138, 141, 144, 146, 158, 171, 172, 189, 192, 193, 197, 198, 204, 214, 216, 218, 219, 223, 225, 232, 233, 322, 324, 331, 333, 348, 348], "ζ = 1": [79, 83, 106, 106, 113, 115, 124, 132, 133, 138, 143, 152, 156, 161, 171, 172, 172, 186, 186, 198, 203, 207, 208, 213, 223, 226, 226, 230, 232, 254, 325, 328, 329, 331, 349, 349]}, "(0, ζ, 0)": {"ζ = 0": [0, 0, 0, 115, 120, 128, 134, 136, 140, 155, 156, 160, 167, 170, 173, 174, 184, 188, 190, 197, 199, 204, 209, 213, 226, 228, 229, 232, 235, 254, 320, 326, 336, 338, 347, 351], "ζ = 1/2*": [43, 61, 81, 106, 119, 121, 122, 127, 134, 152, 155, 158, 160, 168, 170, 175, 175, 187, 188, 196, 206, 209, 212, 215, 220, 226, 227, 228, 244, 246, 322, 327, 333, 335, 348, 350], "ζ = 1": [79, 83, 106, 106, 113, 115, 124, 132, 133, 138, 143, 152, 156, 161, 171, 172, 172, 186, 186, 198, 203, 207, 208, 213, 223, 226, 226, 230, 232, 254, 325, 328, 329, 331, 349, 349]}, "(0, 0, ζ)": {"ζ = 0": [0, 0, 0, 115, 120, 128, 134, 136, 140, 155, 156, 160, 167, 170, 173, 174, 184, 188, 190, 197, 199, 204, 209, 213, 226, 228, 229, 232, 235, 254, 320, 326, 336, 338, 347, 351], "ζ = 1/4*": [50, 50, 68, 118, 120, 124, 128, 133, 136, 145, 150, 152, 155, 168, 172, 176, 184, 192, 195, 197, 202, 202, 214, 216, 225, 227, 227, 231, 232, 239, 324, 324, 334, 336, 348, 350], "ζ = 1/2": [96, 96, 99, 99, 119, 119, 128, 128, 135, 135, 140, 140, 152, 152, 170, 170, 191, 191, 195, 195, 203, 203, 219, 219, 221, 221, 227, 227, 232, 232, 325, 325, 332, 332, 348, 348]}}, "density_of_states": {"bin_width_cm-1": 20, "percent_of_modes": [0, 0, 1, 2, 4, 9, 11, 10, 9, 10, 13, 14, 1, 0, 0, 0, 11, 6]}, "mean_frequency_cm-1": 196, "mean_frequency_by_element_cm-1": {"Sc": 190, "Si": 300, "Se": 152}, "debye_temperature_of_the_mean_frequency_K": 376, "widest_gap_cm-1": 66, "branch_groups": [{"branches": 30, "range_cm-1": [0, 254], "kinetic_energy_percent": {"Sc": 56, "Se": 40}}, {"branches": 4, "range_cm-1": [320, 338], "kinetic_energy_percent": {"Si": 82, "Sc": 18}}, {"branches": 2, "range_cm-1": [345, 351], "kinetic_energy_percent": {"Si": 82, "Sc": 18}}], "zero_point_energy_meV_per_atom": 36.4, "vibrational_free_energy_meV_per_atom": {"50 K": 36, "100 K": 34, "200 K": 18, "298 K": -7, "600 K": -128, "1000 K": -347}, "vibrational_entropy_J_per_K_mol_atoms": {"50 K": 1.9, "100 K": 8.3, "200 K": 20.6, "298 K": 29.4, "600 K": 46.0, "1000 K": 58.6}, "isochoric_heat_capacity_J_per_K_mol_atoms": {"50 K": 5.0, "100 K": 13.8, "200 K": 20.9, "298 K": 23.0, "600 K": 24.4, "1000 K": 24.8}, "isochoric_specific_heat_at_298_K_J_per_g_K": 0.429, "mean_on_site_force_constant_N_per_m": {"Sc": 105, "Si": 159, "Se": 117}, "rms_displacement_along_one_axis_at_298_K_Å": {"Sc": 0.085, "Si": 0.077, "Se": 0.078}, "rms_displacement_along_one_axis_at_0_K_Å": {"Sc": 0.047, "Si": 0.048, "Se": 0.04}, "rms_displacement_by_axis_at_298_K_Å": {"Sc": {"a": 0.085, "b": 0.084, "c": 0.086}, "Si": {"a": 0.078, "b": 0.077, "c": 0.078}, "Se": {"a": 0.078, "b": 0.077, "c": 0.079}}}, "ground_state": {"method": "r²SCAN", "program": "dft", "energy_above_hull_meV_per_atom": 0, "magnetic_order": "none"}, "notes_on_the_results": {"notes": ["The zone's boundary is listed only where a wave doubles the cell. The softest mode there has 60% of its kinetic energy on Se and 37% on Sc."]}, "run_times": {"this_property": ["r²SCAN single point, 94 runs: from 24 s (12 atoms, 480 k-points) to 4.5 min (24 atoms, 240 k-points) on 16 vCPUs, summing to 2.8 h.", "phonopy, phonon spectrum and thermal properties from given force constants (12 atoms): 2 s on 4 vCPUs (AMD EPYC).", "phonopy, phonon density of states from given force constants (12 atoms): 1 s on 4 vCPUs (AMD EPYC).", "phonopy, phonon dispersion from given force constants (12 atoms): 1 s on 4 vCPUs (AMD EPYC).", "Together these used 44 vCPU-hours."]}}